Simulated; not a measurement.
{"formula": "CaZnTi2O6", "space_group": "C2/c", "property": "electric field gradients and quadrupole couplings", "method": {"name": "r²SCAN", "program": "dft", "known_error": "In our tests on 74 crystals, 83 quadrupole couplings of various elements lay typically 10% from the measured ones, and within 25% four times in five, though small ones can be far off."}, "notes": ["The gradients are for atoms at rest. Vzz is the tensor's principal value of largest size. A coupling is the size of eQVzz/h, for the isotope's tabulated quadrupole moment Q (Stone, IAEA, INDC(NDS)-0833, 2021). A site's number counts its element's sites in the structure's order.", "The remaining notes are on the crystal's structure and ground state.", "In a wide-gap oxide of Ti, V, Nb, Ta, Mo or W, the gap in r²SCAN is typically 0 to 15% below the measured edge of absorption, by our tests."], "structure": {"cell": {"a": 9.318, "b": 10.58, "c": 6.095, "beta": 114.59}, "sites": [["Ca", "4e", 0, 0.1013, 0.25], ["Zn", "4e", 0, 0.7995, 0.25], ["Ti", "8f", 0.1505, 0.4185, 0.1846], ["O", "8f", 0.1033, 0.2602, 0.0761], ["O", "8f", 0.1161, 0.4509, 0.4613], ["O", "8f", 0.1348, 0.0752, 0.6763]], "relaxed_in": "r²SCAN", "starting_structure": "a calculated one from the Alexandria database"}, "values": {"sites": {"Ca": {"Vzz_1e21_V_per_m2": 3.58, "asymmetry": 0.44, "isotope": "43Ca", "quadrupole_coupling_size_MHz": 3.54, "highest_NQR_line_MHz": 0.743}, "Zn": {"Vzz_1e21_V_per_m2": -6.11, "asymmetry": 0.03, "Vzz_axis": "at 21° to its shortest bond (to O)", "isotope": "67Zn", "quadrupole_coupling_size_MHz": 18.0, "highest_NQR_line_MHz": 5.4}, "Ti": {"Vzz_1e21_V_per_m2": -2.53, "asymmetry": 0.24, "isotope": "49Ti", "quadrupole_coupling_size_MHz": 15.1, "highest_NQR_line_MHz": 3.22}, "O1": {"Vzz_1e21_V_per_m2": 4.6, "asymmetry": 0.6, "isotope": "17O", "quadrupole_coupling_size_MHz": 2.85, "highest_NQR_line_MHz": 0.806}, "O2": {"Vzz_1e21_V_per_m2": 1.95, "asymmetry": 0.79, "isotope": "17O", "quadrupole_coupling_size_MHz": 1.21, "highest_NQR_line_MHz": 0.33}, "O3": {"Vzz_1e21_V_per_m2": 2.62, "asymmetry": 0.16, "isotope": "17O", "quadrupole_coupling_size_MHz": 1.62, "highest_NQR_line_MHz": 0.484}}}, "ground_state": {"method": "r²SCAN", "program": "dft", "energy_above_hull_meV_per_atom": 58, "magnetic_order": "none"}, "run_times": {"this_property": ["r²SCAN single point with electric field gradients (20 atoms, 144 k-points): 8 s on 16 vCPUs (Intel Xeon)."]}}